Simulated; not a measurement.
{"formula": "Sc8CoAl2", "space_group": "Immm", "property": "electric field gradients and quadrupole couplings", "method": {"name": "r²SCAN", "program": "dft", "known_error": "In our tests on 74 crystals, none a known magnet or with a U, 83 quadrupole couplings lay typically 10% from the measured ones, but small ones can be far off, and in four salts with nearly degenerate d orbitals Fe's Mössbauer splittings were mostly 1.6 to 3 times too large."}, "notes": ["The gradients are for atoms at rest. Vzz is the tensor's principal value of largest size. A coupling is the size of eQVzz/h, for the isotope's tabulated quadrupole moment Q (Stone, IAEA, INDC(NDS)-0833, 2021). A site's number counts its element's sites in the structure's order.", "The gradients are those of the magnetic state, whose order, uneven filling of the orbitals or slight distortion can give a site a gradient or an asymmetry that the structure's symmetry forbids. Where it makes a site's atoms differ, the largest is given. An NQR line leaves out the hyperfine field of that order, which would split it.", "The remaining notes are on the crystal's structure and ground state.", "r²SCAN puts the magnetic metals Cr, Fe and Co too low in energy beside many of their compounds, so one that has been made can seem unstable, most of all where that element is among its competing phases.", "r²SCAN can give a metal moments that are too large, or that the real one lacks, and can choose the wrong order."], "caution": "Some of these results are doubtful; see the notes after them.", "structure": {"cell": {"a": 4.973, "b": 6.409, "c": 14.556}, "sites": [["Sc", "4g", 0, 0.248, 0], ["Sc", "4i", 0, 0, 0.191], ["Sc", "8l", 0, 0.2382, 0.3736], ["Co", "2b", 0, 0.5, 0.5], ["Al", "4j", 0.5, 0, 0.3148]], "relaxed_in": "r²SCAN", "starting_structure": "a calculated one from the Alexandria database"}, "values": {"sites": {"Sc1": {"Vzz_1e21_V_per_m2": 0.81, "asymmetry": 0.49, "isotope": "45Sc", "quadrupole_coupling_size_MHz": 4.31, "highest_NQR_line_MHz": 0.901}, "Sc2": {"Vzz_1e21_V_per_m2": -0.58, "asymmetry": 0.44, "isotope": "45Sc", "quadrupole_coupling_size_MHz": 3.08, "highest_NQR_line_MHz": 0.647}, "Sc3": {"Vzz_1e21_V_per_m2": -2.59, "asymmetry": 0.73, "isotope": "45Sc", "quadrupole_coupling_size_MHz": 13.8, "highest_NQR_line_MHz": 2.78}, "Co": {"Vzz_1e21_V_per_m2": 5.58, "asymmetry": 0.7, "isotope": "59Co", "quadrupole_coupling_size_MHz": 56.7, "highest_NQR_line_MHz": 11.5}, "Al": {"Vzz_1e21_V_per_m2": -0.8, "asymmetry": 0.38, "Vzz_axis": "along a", "isotope": "27Al", "quadrupole_coupling_size_MHz": 2.83, "highest_NQR_line_MHz": 0.827}}}, "ground_state": {"method": "r²SCAN", "program": "dft", "energy_above_hull_meV_per_atom": 45, "magnetic_order": "ferrimagnetic"}, "notes_on_the_results": {"notes": ["By Löwdin's projections, Al's p orbital along the axis of Vzz holds 1.03 electrons, and the two across it 0.99 each on average. These counts move charge from anions to cations, so they compare only between sites with like neighbours, and to about 0.03 electron. In our tests an imbalance of under 0.2 electron followed the gradient poorly.", "At Sc1, Sc2, Sc3 and Co, a coarser mesh of k-points may change the gradient by up to a quarter, or by 0.04 × 10²¹ V/m² where it is small."]}, "run_times": {"this_property": ["r²SCAN single point with electric field gradients, 2 runs (11 atoms, spin-polarised): 32 s (432 k-points) and 66 s (960 k-points) on 16 vCPUs (AMD EPYC).", "r²SCAN single point (11 atoms, 480 k-points, spin-polarised): 55 s on 16 vCPUs (AMD EPYC).", "Together these used 41 vCPU-minutes."]}}